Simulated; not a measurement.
{"formula": "CdSnAs0.2P1.8", "space_group": "I-42d", "property": "random alloy", "of": {"alloy": "CdSn(As1-xPx)2", "x": 0.9}, "method": {"name": "r²SCAN+rVV10 on a special quasirandom cell of 80 atoms, at 0 K and without the entropy of mixing; the gap is HSE06's without spin–orbit coupling, self-consistent on one k-point, plus what a dense mesh adds in the end members, and with degenerate band edges averaged", "program": "The DFT code, and icet 4.0 for the arrangement", "known_error": "In our tests on 14 alloys of tetrahedral semiconductors, the gap (with spin–orbit coupling, where that was calculated) was on average 0.2 eV narrower than the measured one (mostly at low temperature); and six alloys' interaction parameters lay on average 0.03 eV from those fitted to phase diagrams, usually above."}, "notes": ["The cell holds only 4 As atoms, so it is a rough stand-in for a random alloy.", "The distances are means over each shared site's 4 nearest atoms."], "values": {"band_gap_eV": 1.1, "band_gap_with_spin_orbit_eV": 1.09, "gap_type": "direct", "valence_top_at": "Γ", "conduction_bottom_at": "Γ", "bowing_at_this_x_eV": null, "end_members_gaps_in_this_structure_eV": {"CdSnAs2": 0.27, "CdSnP2": 1.2}, "mixing_energy_meV_per_atom": 1.3, "interaction_parameter_eV_per_shared_site": 0.029, "formation_energy_eV_per_atom": -0.164, "density_g_per_cm3": 4.92, "volume_Å3_per_atom": 25.48, "volume_above_vegards_law_percent": 0.0, "mean_nearest_neighbour_distances_Å": {"Cd–As": 2.63, "Cd–P": 2.57, "Sn–As": 2.59, "Sn–P": 2.52}}, "structure": {"cell": {"a": 5.93, "c": 11.592}, "sites": [["Cd", "4a", 0, 0, 0], ["Sn", "4b", 0, 0, 0.5], [{"As": 0.1, "P": 0.9}, "8d", 0.2566, 0.25, 0.125]], "relaxed_in": "r²SCAN+rVV10", "starting_structure": "one between the relaxed CdSnAs2 and CdSnP2, both begun in the structure of CdSnAs2, which is a calculated one from the Materials Project"}, "ground_state": {"method": "r²SCAN+rVV10", "program": "dft", "energy_above_hull_meV_per_atom": 1}, "notes_on_the_results": {"notes": ["The bowing has no value, since CdSnAs2's gap is so narrow that its bands may be inverted. Taken as they stand, the gaps would give 0.15 eV.", "The structure is the supercell's average, in CdSnAs2's symmetry, and the atoms lie up to 0.12 Å from its sites. A learned potential took the relaxation's first steps, and DFT finished it.", "The formation energy is relative to hcp Cd, grey Sn, grey As and black P (measured enthalpies usually start from red P or else from white P, which lies higher)."]}, "run_times": {"this_property": ["r²SCAN+rVV10 single point, 4 runs (8 atoms): from 13 s (36 k-points, spin-polarised) to 29 s (432 k-points) on 4 vCPUs (Intel Xeon), summing to 80 s.", "r²SCAN+rVV10 relaxation (8 atoms, 75 k-points, 5 steps): 15 s on 4 vCPUs (Intel Xeon).", "r²SCAN+rVV10 relaxation (8 atoms, 200 k-points, 3 steps): 16 s on 16 vCPUs (Intel Xeon).", "r²SCAN+rVV10 single point with band energies, 2 runs (8 atoms, 200 k-points): 14 s (bands at 112 k-points) and 22 s (bands at 301 k-points) on 16 vCPUs (Intel Xeon).", "r²SCAN+rVV10 single point with band energies, 5 runs: from 10 s (8 atoms, 200 k-points, bands at 3 k-points) to 6.0 min (80 atoms, 1 k-point, bands at 5 k-points) on 4 vCPUs (Intel Xeon), summing to 6.9 min.", "r²SCAN+rVV10 single point with density of states (8 atoms, 75 k-points, 600-point k-mesh for the density of states): 29 s on 4 vCPUs (Intel Xeon).", "r²SCAN+rVV10+SOC single point with density of states (8 atoms, 75 k-points, 600-point k-mesh for the density of states): 40 s on 16 vCPUs (AMD EPYC).", "r²SCAN+rVV10+SOC single point with band energies, 2 runs: 23 s (8 atoms, 75 k-points, bands at 9 k-points) and 1.8 min (80 atoms, 1 k-point, bands at 1 k-point) on 16 vCPUs (Intel Xeon).", "r²SCAN+rVV10+SOC single point with band energies, 2 runs (8 atoms, 10 k-points, bands at 2 k-points): 26 to 41 s each on 4 vCPUs (Intel Xeon).", "The learned potential PET-MAD, first guess at the structure, which DFT may not use (8 atoms): 12 s on 4 vCPUs (AMD EPYC).", "r²SCAN+rVV10 single point, 5 runs (8 atoms): from 9 s (75 k-points, spin-polarised) to 16 s (80 k-points) on 4 vCPUs (AMD EPYC), summing to 62 s.", "r²SCAN+rVV10 relaxation (8 atoms, 5×5×5 k-mesh, 5 steps): 16 s on 4 vCPUs (AMD EPYC).", "r²SCAN+rVV10 relaxation (80 atoms, 2×2×2 k-mesh, 4 steps): 92 s on 16 vCPUs (AMD EPYC).", "r²SCAN+rVV10 single point with band energies, 2 runs (8 atoms, 147 k-points): 9 s (bands at 3 k-points) and 20 s (bands at 70 k-points) on 4 vCPUs (AMD EPYC).", "The learned potential PET-MAD, relaxations of the shaken end members, with the choice of their supercell (80 atoms): 76 s on 4 vCPUs (AMD EPYC).", "HSE06 single point with band energies, 2 runs (8 atoms, 75 k-points, bands at 2 k-points): 65 s to 3.4 min each on 4 vCPUs (Intel Xeon).", "HSE06 single point with band energies, 2 runs (8 atoms, 10 k-points, bands at 2 k-points): 29 to 40 s each on 16 vCPUs (Intel Xeon).", "icet and the learned potential PET-MAD, search for a special quasirandom structure, and its relaxation to start DFT from (80 atoms): 91 s on 4 vCPUs (AMD EPYC).", "HSE06 single point with unfolded bands, 2 runs (80 atoms, 1 k-point, bands at 1 k-point): 18 to 32 min each on 16 vCPUs.", "Together these used 16 vCPU-hours.", "Of these, the runs added for a random alloy's supercell (methods run: r²SCAN+rVV10, a learned potential, HSE06, r²SCAN+rVV10+SOC) used 16 vCPU-hours.", "A calculation may also rest on runs that weren't added for it.", "Its runs, timed or not, include those on its pure end members."]}}